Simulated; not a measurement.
{"material": "amorphous CaMgSi₂O₆", "defect": "Fe in place of Mg", "method": "These results are calculated by density functional theory, in the hybrid HSE06 unless a key names another functional. The film is modelled by 6 periodic cells, with no surface, which were chosen from 8 for a low energy, a wide gap and few dangling bonds. First the learned potential PET-MAD-S 1.6 quenched them from the melt at about 70 K/ps, with springs to keep hot anions from pairing. r²SCAN then aged each by keeping whichever of over 100 local disturbances lowered it, and r²SCAN+rVV10 relaxed it to zero stress. Plain r²SCAN then relaxed its atoms once more. Each site is a random Mg atom of a cell. The film only relaxes about the defect, and isn't melted or annealed with it, so an impurity that was there during growth may be bonded otherwise. Our plane-wave PAW DFT code relaxed each charge at fixed volume and spin, first in r²SCAN (500 eV) from distorted starts and from the neighbouring charges' structures, and then in HSE06 (450 eV) from the best of those, at the k-point (¼, ¼, ¼), with Γ too for the band edges. Spin–orbit coupling and zero-point motion are left out. Charged cells have Kumagai and Oba's correction, and vertical levels that of Gake et al., both in our own code, with the film's dielectric constants from perturbation theory in r²SCAN, at Γ in one to three of its cells.", "known_error": "In our tests, mostly on vacancies, H and main-group guests in oxides and nitrides, a site's thermodynamic level in HSE06 moved by 0.05 eV in VASP at the same structures (root mean square), by 0.2 in a cell four times as large, and by 0.2 with 60% more starts, which moved a mean of six sites by 0.1. Most hardly moved, and a few by 1 eV or more. Those starts moved HSE06's vertical levels by 0.4 eV, and formation energies in both HSE06 and r²SCAN by 0.2, apart from two sites in Si₃N₄. Where we compared them, HSE06's gaps of such cells lay from about 1.5 eV under measured ones (SiO₂ and AlN) to about 1 over (Nb₂O₅), so whether a level near an edge is in a real film's gap isn't settled.", "check_against_measurements": "In HSE06, eleven vertical levels in amorphous oxides were 0.9 eV from measured absorption, photoemission and detrapping energies (root mean square), which misses our bar of 0.6, though an absorption also has the attraction that these leave out. The error in a change was 1.2 eV, against 2.1 for predicting none. HSE06's thermodynamic levels in two silicate glasses failed against redox potentials in melts: under 80% of pairs were in order, and changes were worse than predicting none. A melt compensates each charge and these cells don't, and the errors follow the defect's charge, by about 1 eV for each unit.", "warnings": ["Some of these results are doubtful; see the notes after them."], "definitions": "A level is the Fermi level at which two relaxed charges are equal in energy, whatever barrier lies between them. A vertical level keeps the atoms of its first charge, and has no attraction between electron and hole. Each method's edges are its own highest filled and lowest empty levels of the same cell with nothing added. They can be tail states, and they and the film's own traps can lie on the miscoordinated atoms that a fast quench leaves. U is the level at which a charge gains an electron less that at which it loses one. It is given only at sites where every carrier is on or beside the defect, and the spin on the Fe changes in both steps with no bond between anions made or broken, so its mean needn't be the difference of the mean levels. A carrier counts as spread if under about half of it lies in a sphere of 15 atoms' volume. So small a cell can't hold a shallow, hydrogen-like state. A state with no unpaired electron is spin-restricted. Each method has its own state of each charge, which is the lowest that it found, except that one with a spread carrier has to be 0.7 eV lower to count, and one with a carrier trapped elsewhere 0.5 eV. Charges that weren't tried can be lower, as the film itself can trap further carriers. A bond is any contact within 0.45 Å of the covalent radii's sum that no third atom bridges at over 80°. Formation energies have the Fermi level at the method's own valence edge, and exchange atoms with bcc Fe and hcp Mg. They leave out what the glass itself gained, where undoing the defect shows a gain. If the Fe held all the change, its formal valence would be the charge plus 2. An atom's spin or share is that in its Voronoi cell.", "charges_tried": ["+2", "+1", "0", "−1"], "site": "2 of 6", "place_angstrom": [10.42, 2.59, 0.04], "bonds_of_the_Mg_that_was_there_in_r2scan": "O at 1.96, O at 1.97, O at 2.01, O at 2.03 Å", "the_host_cells_atoms_by_number_of_bonds_in_r2scan": {"Ca": {"5": 3, "6": 5, "7": 3}, "Mg": {"4": 5, "5": 6}, "O": {"2": 9, "3": 41, "4": 16}, "Si": {"4": 21, "5": 1}}, "structure_before_relaxing_made_from_the_r2scan_host": {"lattice_angstrom": [[10.916, -0.122, -0.062], [-0.125, 11.367, -0.195], [-0.061, -0.194, 11.005]], "positions_angstrom": {"Ca1": [7.55, 8.41, 9.04], "Ca2": [5.87, 8.52, 1.14], "Ca3": [9.68, 10.27, 0.47], "Ca4": [5.03, 11.3, 2.73], "Ca5": [4.55, 0.19, 9.79], "Ca6": [9.97, 0.04, 7.39], "Ca7": [4.34, 5.27, 10.69], "Ca8": [2.79, 11.1, 6.45], "Ca9": [8.53, 0.28, 3.99], "Ca10": [2.56, 2.76, 1.06], "Ca11": [0.23, 5.82, 1.56], "Mg12": [6.17, 10.83, 6.07], "Mg13": [8.27, 5.91, 6.79], "Mg14": [3.51, 3.0, 7.31], "Mg15": [2.06, 3.99, 4.24], "Mg16": [1.91, 9.41, 3.93], "Mg17": [10.62, 3.26, 6.41], "Mg18": [1.49, 9.63, 9.08], "Mg19": [2.41, 7.91, 0.23], "Mg20": [8.84, 5.02, 9.61], "Mg21": [7.03, 7.06, 3.9], "O22": [5.82, 8.93, 3.35], "O23": [6.11, 5.56, 7.05], "O24": [2.16, 9.86, -0.03], "O25": [0.67, 6.61, 10.2], "O26": [10.17, 8.91, 6.42], "O27": [10.77, 3.45, 1.85], "O28": [2.44, 4.23, 6.12], "O29": [8.95, 1.92, 6.21], "O30": [3.73, 0.64, 0.91], "O31": [1.53, 5.12, 8.26], "O32": [0.87, 7.99, 7.97], "O33": [1.25, 0.25, 1.91], "O34": [9.0, 4.14, 7.51], "O35": [4.6, 3.73, 1.07], "O36": [1.58, -0.03, 4.61], "O37": [4.06, 7.04, 1.43], "O38": [8.6, 8.23, 4.37], "O39": [8.13, 8.43, 0.24], "O40": [1.08, 1.72, 10.35], "O41": [7.78, 7.82, 6.78], "O42": [5.46, 9.27, 10.07], "O43": [3.37, 7.87, 3.91], "O44": [9.15, 1.21, 0.62], "O45": [8.64, 3.17, 3.54], "O46": [1.06, -0.16, 8.4], "O47": [6.84, 5.06, 9.49], "O48": [1.63, 7.56, 1.97], "O49": [4.54, 9.89, 5.4], "O50": [0.08, 3.9, 4.6], "O51": [8.09, 10.35, 5.83], "O52": [2.18, 4.82, -0.11], "O53": [7.13, 6.9, 2.01], "O54": [9.38, 6.68, 8.59], "O55": [10.53, 1.39, 3.52], "O56": [6.74, 0.68, 10.49], "O57": [9.73, 7.43, 2.19], "O58": [6.94, 2.54, 1.41], "O59": [7.98, 5.51, 4.82], "O60": [3.58, 7.37, 9.76], "O61": [3.52, 6.45, 6.89], "O62": [8.41, 10.5, 8.95], "O63": [3.03, 1.5, 8.49], "O64": [10.56, 8.85, 9.86], "O65": [6.27, 0.13, 8.07], "O66": [4.47, 4.15, 8.6], "O67": [3.14, 10.11, 2.44], "O68": [1.95, 9.14, 5.95], "O69": [2.57, 5.38, 3.05], "O70": [10.58, 4.06, 9.94], "O71": [4.31, 1.92, 5.89], "O72": [9.77, 9.99, 2.8], "O73": [0.57, 2.19, 7.68], "O74": [5.46, 7.32, 5.29], "O75": [6.42, 4.52, 2.96], "O76": [5.06, 2.31, 3.29], "O77": [6.58, 3.3, 5.18], "O78": [0.99, 6.52, 6.03], "O79": [7.11, 11.32, 1.77], "O80": [6.36, 0.7, 4.76], "O81": [3.43, 9.79, 8.48], "O82": [6.66, 3.04, 7.7], "O83": [8.5, 1.64, 8.71], "O84": [2.1, 2.29, 3.29], "O85": [5.36, 7.97, 7.89], "O86": [9.0, 5.64, 11.42], "O87": [11.2, 8.17, 4.28], "Si88": [5.54, 2.09, 4.88], "Si89": [1.19, 0.97, 3.42], "Si90": [8.63, 8.83, 5.91], "Si91": [10.26, 3.02, 3.32], "Si92": [7.48, 4.16, 4.14], "Si93": [7.57, 1.14, 0.92], "Si94": [2.95, 6.87, 2.62], "Si95": [5.7, 3.31, 2.12], "Si96": [5.08, 6.8, 6.8], "Si97": [9.91, 8.52, 3.38], "Si98": [8.23, 2.68, 7.43], "Si99": [2.12, 5.64, 6.83], "Si100": [10.7, 7.46, 9.08], "Si101": [7.5, 0.35, 9.07], "Si102": [1.03, 5.01, 9.79], "Si103": [8.46, 7.11, 1.14], "Si104": [2.51, 10.88, 1.17], "Si105": [0.72, 8.18, 6.21], "Si106": [1.42, 1.39, 8.8], "Si107": [4.73, 8.59, 4.47], "Si108": [4.36, 8.6, 9.08], "Si109": [6.01, 4.41, 8.29], "Fe110": [10.42, 2.59, 0.04]}}, "gap_in_hse06_ev": 5.88, "gap_in_r2scan_ev": 4.75, "levels": [{"charges": "+2/+1", "above_valence_edge_in_hse06_ev": 0.27, "below_conduction_edge_in_hse06_ev": 5.61, "above_valence_edge_in_r2scan_ev": -0.47, "notes_on_hse06": ["Here a carrier lies mainly on the film's atoms beyond the defect's first neighbours at charge +2, in a trap that the film has anyway or that the defect made."]}, {"charges": "+1/0", "above_valence_edge_in_hse06_ev": 2.28, "below_conduction_edge_in_hse06_ev": 3.6, "above_valence_edge_in_r2scan_ev": 1.77}, {"charges": "0/−1", "above_valence_edge_in_hse06_ev": 5.73, "below_conduction_edge_in_hse06_ev": 0.15, "above_valence_edge_in_r2scan_ev": 4.59}], "vertical_levels": [{"from_charge": "+1", "to_charge": "0", "above_valence_edge_in_hse06_ev": 3.62, "below_conduction_edge_in_hse06_ev": 2.26}, {"from_charge": "0", "to_charge": "+1", "above_valence_edge_in_hse06_ev": 0.96, "below_conduction_edge_in_hse06_ev": 4.92}, {"from_charge": "−1", "to_charge": "0", "above_valence_edge_in_hse06_ev": 4.18, "below_conduction_edge_in_hse06_ev": 1.7}], "u_by_charge_in_hse06_ev": {"0": 3.45}, "states_in_hse06": [{"charge": "+2", "unpaired_electrons": 6, "carriers": "some trapped elsewhere in the film", "lowest_of_the_charges_tried_at_fermi_levels": "below 0.27 eV", "formation_energy_in_r2scan_ev": 2.12, "correction_included_in_hse06_ev": 0.95, "bonds_of_the_added_Fe": "O at 1.86, O at 1.87, O at 1.92, O at 1.95 Å", "atoms_with_most_spin": [{"atom": "Fe110", "spin": 4.27}, {"atom": "O68", "spin": 0.85, "from_the_added_atom_angstrom": 7.3, "bonds": "Si at 1.67, Ca at 2.32 Å"}, {"atom": "O40", "spin": 0.2, "from_the_added_atom_angstrom": 1.9, "bonds": "Si at 1.66, Fe at 1.87, Ca at 2.52 Å"}, {"atom": "O44", "spin": 0.17, "from_the_added_atom_angstrom": 1.9, "bonds": "Si at 1.63, Fe at 1.86, Ca at 2.60 Å"}], "other_minima": [{"uncorrected_energy_over_this_in_hse06_ev": 0.0, "unpaired_electrons": 4}], "unpaired_electrons_tried_in_either_method": [0, 2, 4, 6], "starts": {"HSE06": 4, "r²SCAN": 20}, "largest_force_ev_per_angstrom": 0.018, "relaxed_positions_of_atoms_that_moved_over_0.15_angstrom": {"Ca4": [5.17, 11.31, 2.59], "Ca8": [2.85, 11.22, 6.33], "Mg16": [1.88, 9.36, 3.51], "O35": [4.61, 3.86, 1.16], "O36": [1.67, -0.14, 4.51], "O44": [9.2, 1.43, 0.46], "O48": [1.63, 7.75, 2.04], "O58": [6.96, 2.69, 1.32], "O67": [3.27, 10.14, 2.29], "O69": [2.41, 5.46, 3.04], "O79": [7.34, 11.49, 1.74], "Si93": [7.62, 1.31, 0.86], "Si105": [0.58, 8.09, 6.25]}}, {"charge": "+1", "unpaired_electrons": 5, "carriers": "on or beside the defect", "lowest_of_the_charges_tried_at_fermi_levels": "above 0.27 eV and below 2.28 eV", "formation_energy_in_r2scan_ev": 1.65, "correction_included_in_hse06_ev": 0.3, "bonds_of_the_added_Fe": "O at 1.86, O at 1.87, O at 1.92, O at 1.94 Å", "atoms_with_most_spin": [{"atom": "Fe110", "spin": 4.27}, {"atom": "O40", "spin": 0.2, "from_the_added_atom_angstrom": 1.9, "bonds": "Si at 1.66, Fe at 1.87, Ca at 2.48 Å"}, {"atom": "O44", "spin": 0.16, "from_the_added_atom_angstrom": 1.9, "bonds": "Si at 1.63, Fe at 1.86, Ca at 2.60 Å"}, {"atom": "O70", "spin": 0.14, "from_the_added_atom_angstrom": 1.9, "bonds": "Si at 1.65, Fe at 1.92, Mg at 2.05 Å"}], "unpaired_electrons_tried_in_either_method": [1, 3, 5], "starts": {"HSE06": 1, "r²SCAN": 11}, "largest_force_ev_per_angstrom": 0.02, "relaxed_positions_of_atoms_that_moved_over_0.15_angstrom": {"O44": [9.19, 1.41, 0.48], "O58": [6.96, 2.68, 1.33], "O79": [7.28, 11.48, 1.74], "Si93": [7.61, 1.29, 0.87]}}, {"charge": "0", "unpaired_electrons": 4, "carriers": "on or beside the defect", "lowest_of_the_charges_tried_at_fermi_levels": "above 2.28 eV and below 5.73 eV", "formation_energy_in_r2scan_ev": 3.42, "bonds_of_the_added_Fe": "O at 1.97, O at 2.01, O at 2.03, O at 2.08 Å", "atoms_with_most_spin": [{"atom": "Fe110", "spin": 3.72}], "unpaired_electrons_tried_in_either_method": [0, 2, 4], "starts": {"HSE06": 1, "r²SCAN": 12}, "largest_force_ev_per_angstrom": 0.008}, {"charge": "−1", "unpaired_electrons": 3, "carriers": "on or beside the defect", "lowest_of_the_charges_tried_at_fermi_levels": "above 5.73 eV", "formation_energy_in_r2scan_ev": 8.01, "correction_included_in_hse06_ev": 0.16, "bonds_of_the_added_Fe": "O at 1.95, O at 2.02, O at 2.25 Å", "atoms_with_most_spin": [{"atom": "Fe110", "spin": 3.17}, {"atom": "Mg20", "spin": -0.1, "from_the_added_atom_angstrom": 3.0, "bonds": "O at 1.92, O at 2.00, O at 2.04, O at 2.12, O at 2.32 Å"}], "other_minima": [{"uncorrected_energy_over_this_in_hse06_ev": 0.42, "unpaired_electrons": 5, "carriers": "some trapped elsewhere in the film"}], "unpaired_electrons_tried_in_either_method": [1, 3, 5], "starts": {"HSE06": 2, "r²SCAN": 14}, "largest_force_ev_per_angstrom": 0.035, "relaxed_positions_of_atoms_that_moved_over_0.15_angstrom": {"Ca10": [2.4, 2.85, 1.08], "Ca11": [0.16, 5.81, 1.42], "Mg20": [8.84, 4.86, 9.67], "O27": [10.98, 3.57, 2.0], "O40": [1.21, 1.83, 10.3], "O48": [1.66, 7.4, 1.99], "O69": [2.83, 5.33, 3.17], "O83": [8.42, 1.52, 8.57], "Fe110": [10.13, 2.61, -0.2]}}], "notes_on_the_results": {"warnings": ["HSE06 often shares a hole between two O in silica, as at five of our six sites of Al there, where spin resonance finds it on one."]}}